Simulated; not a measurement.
{"formula": "Ba2TiSi2O8", "space_group": "P4bm", "property": "orbital make-up of the electronic states", "method": {"name": "r²SCAN, with Löwdin's projections of the states", "program": "our DFT code", "known_error": "In our tests on 61 crystals, our DFT code and VASP agreed within 0.05 eV on a centre and 1 point on a share nine times in ten, but another choice of orbitals often changes a share by 10 to 60% of itself, and typically moves a centre by 0.1 eV, or by 0.3 for an early metal's d and 0.7 for a metal's p."}, "notes": ["Our DFT code projects the states on free atoms' orbitals, made orthogonal by Löwdin's method, and our own script averages over energy, so counts and shares are approximate.", "A shell's centre is the mean energy of the middle 80% of its filled states, over all its element's atoms, and its marks are the means around their 10% and 90% points. Its count includes its share of the bonds, so a formally empty shell has one too.", "What a shell has below the lowest energy that is counted, as in the 2s bands of N, O and F, is left out, so its count can be short.", "Energies are from the valence-band top, and states are counted down to −12 eV, or −17 for Ba 5p. A shell may have gaps between its marks, so its centre is a mean and needn't be a level. Weight in a distant band can pull a mark far out, and the centre too.", "The shares of the highest filled and the lowest empty state are means over any states that are degenerate with them. Those within 0.3 eV can differ, since a flatter band nearby can outweigh that state.", "The rest of the states lies in shells that aren't named, such as most elements' outer s, or in no orbital, as between the atoms. Most metals' empty p shells aren't projected on, so their neighbours' counts and shares take in part of that weight.", "The empty d shell of Ba is projected on for the shares, and not for the counts.", "The d shell of Ba is wide enough to take in part of the neighbours' states, so its weight in the filled states can be too high.", "These states are calculated without spin–orbit coupling, which would split Ba 5p.", "The remaining notes are on the crystal's structure and ground state.", "In a wide-gap oxide of Ti, V, Nb, Ta, Mo or W, the gap in r²SCAN is typically 0 to 15% below the measured edge of absorption, by our tests."], "structure": {"cell": {"a": 8.552, "c": 5.214}, "sites": [["Ba", "4c", 0.1731, 0.6731, 0], ["Ti", "2a", 0, 0, 0.4595], ["Si", "4c", 0.3719, 0.8719, 0.483], ["O", "2a", 0, 0, 0.7832], ["O", "2b", 0.5, 0, 0.3673], ["O", "4c", 0.3736, 0.8736, 0.7883], ["O", "8d", 0.0772, 0.2073, 0.3516]], "relaxed_in": "r²SCAN", "starting_structure": "a measured one from the Crystallography Open Database"}, "values": {"filled_shells": {"Ba 5p": {"electrons_per_atom": 5.9, "centre_eV": -10.01, "lower_mark_eV": -10.2, "upper_mark_eV": -9.2}, "Ti 3d": {"electrons_per_atom": 2.0, "centre_eV": -2.37, "lower_mark_eV": -4.5, "upper_mark_eV": -0.8}, "Si 3p": {"electrons_per_atom": 0.9, "centre_eV": -3.71, "lower_mark_eV": -6.4, "upper_mark_eV": -1.4}, "O 2p": {"electrons_per_atom": 5.1, "centre_eV": -1.98, "lower_mark_eV": -4.9, "upper_mark_eV": -0.4}}, "shares_within_0.3_eV_of_the_valence_band_top_percent": {"O 2p": 95, "Ba 5d": 1, "the rest": 2}, "shares_within_0.3_eV_of_the_conduction_band_bottom_percent": {"Ti 3d": 85, "O 2p": 10, "Ba 5d": 2, "Si 3p": 1, "the rest": 2}, "shares_of_the_highest_filled_state_percent": {"O 2p": 97, "Ba 5d": 1, "the rest": 2}, "shares_of_the_lowest_empty_state_percent": {"Ti 3d": 86, "O 2p": 6, "Ba 5d": 3, "Si 3p": 2, "the rest": 3}}, "ground_state": {"method": "r²SCAN", "program": "our DFT code", "energy_above_hull_meV_per_atom": 0, "magnetic_order": "none"}, "notes_on_the_results": {"notes": ["The highest energy at which Ba 5p holds most of the states is −9.78 eV, and the next band begins 2.30 eV above that."]}, "run_times": {"this_property": ["Our DFT code, r²SCAN single point with density of states, 2 runs (26 atoms, 45 k-points, 539-point k-mesh for the density of states): 57 to 77 s each on 16 vCPUs (AMD EPYC).", "Of these, the runs added for the analysis of the shells used 15 vCPU-minutes.", "Of these, the runs added for the analysis of the band edges used 21 vCPU-minutes."]}}